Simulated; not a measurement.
{"formula": "C16H17IN2O3", "space_group": "P-1", "property": "Bader charges", "method": {"name": "r²SCAN+rVV10, with Bader's analysis of the density", "program": "our DFT code", "known_error": "In our tests on over 100 crystals, our DFT code's and VASP's mean charges of an element differed by 0.01 e in the median, and by about 0.3 e at most, in perchlorates, where our DFT code's match a calculation with all the electrons."}, "notes": ["Sites are numbered by element in the order of the structure's list, and are given only where an element's atoms differ by 0.05 e or more.", "A Bader charge is not an oxidation state: in a salt it's usually smaller, and in an alloy it also counts how the atoms share the space.", "Our own script averages the atoms' charges, and gives any maximum of the density on a bond between two like atoms of a non-metal or metalloid to those atoms.", "The values leave out spin–orbit coupling.", "The remaining notes are on the crystal's structure and ground state.", "In a crystal of molecules, the gap in r²SCAN+rVV10 was typically 35 to 45% narrower than by G₀W₀ in our tests."], "values": {"mean_charges_e": {"C": 0.27, "H": 0.12, "O": -1.25, "N": -1.34, "I": 0.16}, "charges_of_unlike_sites_e": {"C1": 1.5, "C2": -0.06, "C3": 0.01, "C4": 1.02, "C5": 0.0, "C6": -0.02, "C7": -0.03, "C8": 1.65, "C9": -0.26, "C10": 0.0, "C11": 0.6, "C12": -0.02, "C13": -0.05, "C14": -0.03, "C15": 0.0, "C16": -0.02, "H1": 0.09, "H2": 0.06, "H3": 0.12, "H4": 0.51, "H5": 0.02, "H6": 0.04, "H7": 0.07, "H8": 0.12, "H9": 0.05, "H10": 0.63, "H11": 0.03, "H12": 0.08, "H13": 0.02, "H14": 0.02, "H15": 0.02, "H16": 0.06, "H17": 0.04}, "mean_basin_volumes_Å3": {"C": 9.3, "H": 6.0, "O": 17.6, "N": 13.5, "I": 46.8}}, "structure": {"cell": {"a": 7.116, "b": 10.351, "c": 11.621, "alpha": 69.75, "beta": 83.63, "gamma": 74.35}, "sites": [["C", "2i", 0.03, 0.0943, 0.1354], ["C", "2i", 0.096, 0.9361, 0.1647], ["C", "2i", 0.1348, 0.6038, 0.8637], ["C", "2i", 0.146, 0.7283, 0.7671], ["C", "2i", 0.1965, 0.4752, 0.8423], ["C", "2i", 0.2131, 0.5693, 0.2433], ["C", "2i", 0.2366, 0.3094, 0.3548], ["C", "2i", 0.2489, 0.056, 0.4706], ["C", "2i", 0.2688, 0.4736, 0.7264], ["C", "2i", 0.2773, 0.4162, 0.2511], ["C", "2i", 0.2838, 0.6006, 0.6373], ["C", "2i", 0.2973, 0.1676, 0.3602], ["C", "2i", 0.3782, 0.3778, 0.1528], ["C", "2i", 0.3997, 0.1319, 0.2617], ["C", "2i", 0.4406, 0.2367, 0.1563], ["C", "2i", 0.4534, 0.8035, 0.95], ["H", "2i", 0.0161, 0.9042, 0.1082], ["H", "2i", 0.0744, 0.8775, 0.2611], ["H", "2i", 0.0762, 0.6101, 0.9518], ["H", "2i", 0.1036, 0.9434, 0.6942], ["H", "2i", 0.1392, 0.5813, 0.3278], ["H", "2i", 0.1128, 0.6324, 0.1678], ["H", "2i", 0.1567, 0.3347, 0.4323], ["H", "2i", 0.1853, 0.3777, 0.9149], ["H", "2i", 0.2503, 0.9091, 0.1394], ["H", "2i", 0.2718, 0.8545, 0.5434], ["H", "2i", 0.3374, 0.6168, 0.2266], ["H", "2i", 0.3449, 0.6049, 0.5465], ["H", "2i", 0.3592, 0.9111, 0.9191], ["H", "2i", 0.4089, 0.461, 0.0713], ["H", "2i", 0.3633, 0.7309, 0.001], ["H", "2i", 0.4459, 0.0214, 0.267], ["H", "2i", 0.4433, 0.1976, -0.0137], ["O", "2i", 0.0697, 0.1779, 0.0373], ["O", "2i", 0.1554, 0.0825, 0.5588], ["O", "2i", 0.3139, 0.9261, 0.4654], ["N", "2i", 0.0792, 0.8642, 0.7729], ["N", "2i", 0.2238, 0.7243, 0.6576], ["I", "2i", 0.3493, 0.2867, 0.6817]], "relaxed_in": "r²SCAN+rVV10", "starting_structure": "a measured one from the Crystallography Open Database"}, "ground_state": {"method": "r²SCAN+rVV10", "program": "our DFT code", "energy_above_hull_meV_per_atom": 180, "magnetic_order": "none"}, "notes_on_the_results": {"notes": ["The basins leave out 2% of the cell, where the density is under 0.001 electrons per bohr³.", "The remaining notes are on the crystal's structure and ground state.", "Its volume ends 6% smaller than in the measured structure from which it began. The calculation leaves out thermal and zero-point expansion."]}, "run_times": {"this_property": ["Our DFT code, r²SCAN+rVV10 single point with Bader charges (78 atoms, 60 k-points): 91 s on 16 vCPUs (Intel Xeon)."]}}